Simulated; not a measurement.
{"formula": "LiGdPo2", "space_group": "R-3m", "property": "orbital make-up of the electronic states", "method": {"name": "r²SCAN+rVV10, with Löwdin's projections of the states", "program": "our DFT code", "known_error": "In our tests on 61 crystals, our DFT code and VASP agreed within 0.05 eV on a centre and 1 point on a share nine times in ten, but another choice of orbitals often changes a share by 10 to 60% of itself, and typically moves a centre by 0.1 eV, or by 0.3 for an early metal's d and 0.7 for a metal's p."}, "notes": ["Our DFT code projects the states on free atoms' orbitals, made orthogonal by Löwdin's method, and our own script averages over energy, so counts and shares are approximate.", "A shell's centre is the mean energy of the middle 80% of its filled states, over all its element's atoms, and its marks are the means around their 10% and 90% points. Its count includes its share of the bonds, so a formally empty shell has one too.", "r²SCAN puts Gd's filled 4f states about 3 eV too high, and its empty ones too low.", "Energies are from the valence-band top, and states are counted down to −12 eV, or −17 for Gd 5d and Po 6p. A shell may have gaps between its marks, so its centre is a mean and needn't be a level. Weight in a distant band can pull a mark far out, and the centre too.", "The shares of the highest filled and the lowest empty state are means over any states that are degenerate with them. Those within 0.3 eV can differ, since a flatter band nearby can outweigh that state.", "The rest of the states lies in shells that aren't named, such as most elements' outer s, or in no orbital, as between the atoms. Most metals' empty p shells aren't projected on, so their neighbours' counts and shares take in part of that weight.", "The d shell of Gd is wide enough to take in part of the neighbours' states, so its weight in the filled states can be too high.", "These states are calculated without spin–orbit coupling, which would split Gd 4f and Po 6p, and could mix or swap the make-up of the band edges.", "The remaining notes are on the crystal's structure and ground state.", "Nearly all the compounds of Po from which the hull is built are copies of like elements' compounds, so a missing competing phase is likelier than usual.", "The ground state's two gaps alone don't show whether spin–orbit coupling has inverted the bands.", "Without spin–orbit coupling, the gap in r²SCAN+rVV10 of a compound of Pb, Bi or Po can be far wider than the real one, as it is in PbTe and Bi₂Te₃.", "With spin–orbit coupling a gap in r²SCAN+rVV10 is usually too narrow, unless the bands are inverted, so it needn't be nearer the real one than the gap without.", "r²SCAN+rVV10 can choose the wrong magnetic order, or give one to a crystal that really has none."], "structure": {"cell": {"a": 4.455, "c": 21.618}, "sites": [["Li", "3a", 0, 0, 0], ["Gd", "3b", 0, 0, 0.5], ["Po", "6c", 0, 0, 0.2532]], "relaxed_in": "r²SCAN+rVV10", "starting_structure": "a guess, made by putting other elements into another crystal's structure, with its cell estimated from like compounds, by learned potentials and a fit to DFT's volumes"}, "values": {"filled_shells": {"Gd 5d": {"electrons_per_atom": 1.9, "centre_eV": -2.4, "lower_mark_eV": -8.9, "upper_mark_eV": -1.1}, "Gd 4f": {"electrons_per_atom": 7.1, "centre_eV": -5.53, "lower_mark_eV": -5.5, "upper_mark_eV": -5.5}, "Po 6p": {"electrons_per_atom": 4.7, "centre_eV": -2.01, "lower_mark_eV": -3.4, "upper_mark_eV": -0.8}}, "shares_within_0.3_eV_of_the_valence_band_top_percent": {"Po 6p": 89, "Gd 4f": 6, "Gd 5d": 3, "the rest": 2}, "shares_within_0.3_eV_of_the_conduction_band_bottom_percent": {"Gd 5d": 68, "Gd 4f": 19, "Po 6p": 6, "the rest": 6}, "shares_of_the_highest_filled_state_percent": {"Po 6p": 88, "Gd 4f": 9, "the rest": 3}, "shares_of_the_lowest_empty_state_percent": {"Gd 5d": 87, "Po 6p": 6, "the rest": 7}}, "ground_state": {"method": "r²SCAN+rVV10", "program": "our DFT code", "energy_above_hull_meV_per_atom": 0, "magnetic_order": "antiferromagnetic"}, "run_times": {"this_property": ["Our DFT code, r²SCAN+rVV10 single point with density of states (8 atoms, 144 k-points, 1,352-point k-mesh for the density of states, spin-polarised): 40 s on 16 vCPUs (AMD EPYC)."]}}